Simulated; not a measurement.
{"material": "amorphous SiO₂/largely crystalline HfO₂ with an oxide layer of 75% Sn and 25% La", "family": "dipole layers between amorphous silica and largely crystalline hafnia", "design": {"dopant": "Sn", "codopant": "La", "share": 25}, "added_cations_1e14_per_cm2": {"La": 1.81, "Sn": 5.44}, "method": "Learned potentials made this structure. NEP89 quenched the two films, and PET-MAD relaxed them, and then, with every mass set to 25 u, melted the middle of the stack at 5000 K, held it at 3200 K for 4.5 ps, cooled it to 1400 K in 9 ps and then to 100 K, and relaxed it. r²SCAN at 500 eV (PAW, Γ point, dipole correction) then relaxed it for up to 12 steps, towards 0.12 eV/Å. Atoms tagged 0 stayed where the potentials put them, and those tagged 2 moved as one body. The undoped stacks' and crystalline oxides' values were calculated beforehand in the DFT code, with the same PAW files. A threshold shift is the vacuum step of a blank, which is the same stack with a layer of HfO₂, less this stack's.", "check_against_measurements": "This method missed its check: for six elements, differences between mean shifts were 0.32 V off, where 0.25 was allowed and predicting no change gives 0.44. That supports a large change's direction, and not its size. The other quantities are unchecked. No measured shift was compared for Sn.", "limits": "There is no silicon channel, gate metal or fixed charge, and the layer was put at the interface by hand. The potentials have no explicit long-range electrostatics. PET-MAD's energies favour large dipoles more than r²SCAN's do, so it probably exaggerates differences between layers. The slab's free faces can set its gap. The melt's height is fixed by an assumed volume for each oxide, which the added thickness mostly repeats.", "note": "This is one small glass. Its step scatters from glass to glass by 0.6 to 1.2 V, depending on the layer, so only the mean of many is a prediction. A state's shares are as the DFT code divides it among the atoms, and another division would give other shares.", "zero_of_the_shifts": "The blank only adds HfO₂ to HfO₂, which should shift nothing, yet its vacuum step lies 0.26 ± 0.05 V from that of the stack with no layer, for an unknown cause. So the zero of these shifts is unsure by about that much, and those from the blank were mostly more negative than the measured ones. This layer's mean shift is negative from the blank and positive from the stack with no layer, so the calculation doesn't show which way it moves a threshold.", "threshold_shift_of_all_cells_V": {"mean": -0.218, "standard_error": 0.074, "cells": 124, "mean_from_the_stack_with_no_layer": 0.048}, "r2SCAN": {"vacuum_step_hafnia_less_silica_eV": -1.344, "slab_gap_eV": 1.924, "highest_filled_state_shares": {"O": 0.94, "Si": 0.0, "Hf": 0.01, "Sn": 0.01, "La": 0.03}, "lowest_empty_state_shares": {"O": 0.5, "Si": 0.0, "Hf": 0.03, "Sn": 0.44, "La": 0.02}, "threshold_shift_V": -0.149, "largest_force_left_eV_per_angstrom": 0.44, "dopants": {"La": {"effective_coordination_number": 3.92, "oxygen_bond_angstrom": 2.32, "share_of_its_oxygens_on_Si": 0.14, "share_of_its_oxygens_on_Hf": 0.43}, "Sn": {"effective_coordination_number": 4.83, "oxygen_bond_angstrom": 2.035, "share_of_its_oxygens_on_Si": 0.04, "share_of_its_oxygens_on_Hf": 0.73}}, "Si_O_Si_bridges": 47, "oxygens_on_one_Si": 2, "O_O_bonds": 0}, "HSE06_on_that_structure": {"vacuum_step_hafnia_less_silica_eV": -1.416, "slab_gap_eV": 3.001}, "structure_from_the_learned_potentials": {"cell_angstrom": [10.5, 10.5, 30.0], "elements": "O Si Si O O Si Si O O Si O O Si O O O O O Si O O O O O O O O O Si O O Si O O O Si Si O O O Si O O O Si O O Si O O Si Si Si O Si O O O O Si O O Si Si Si O Si Si O O O O Hf Hf O Hf Hf O O O Hf Hf O O O O O O O O O O Hf O O O Hf Hf Hf O O O O O O Hf O Hf O O O O O O O O O Hf Hf Hf O O O Hf O O O Hf O O Hf Hf Hf O O Hf O O Hf O O Hf O Hf O Sn O O Sn O O Sn O La O O O Sn O O O La O O Sn O Sn", "tags": "10001011111010010011000010101010111011110000100001011100011010100010011012111211221212221212222112122111222112121122222121111112121121222211112211111111111111111111111", "positions_angstrom": [[10.219, 0.092, 10.2], [2.773, 7.508, 6.358], [5.548, 6.995, 7.162], [3.584, 1.217, 8.103], [2.418, 1.77, 10.351], [3.217, 6.475, 8.868], [10.303, 4.96, 10.877], [2.746, 3.141, 12.603], [4.165, 10.275, 10.371], [4.498, 9.838, 11.927], [8.292, 2.501, 9.517], [2.497, 7.604, 7.957], [1.666, 2.507, 11.589], [8.548, 8.969, 6.2], [0.393, 4.509, 6.936], [10.45, 9.104, 12.371], [6.854, 7.806, 7.674], [10.115, 5.268, 9.299], [3.79, 1.208, 9.709], [4.582, 8.21, 11.987], [9.142, 8.653, 8.77], [6.147, 5.694, 6.4], [2.276, 0.732, 5.97], [8.913, 0.657, 7.737], [0.947, 3.844, 11.003], [10.33, 0.14, 5.593], [0.598, 1.416, 12.23], [8.212, 4.478, 7.644], [10.181, 0.116, 11.838], [4.796, 1.503, 5.82], [9.008, 4.218, 11.502], [2.027, 4.667, 6.89], [3.034, 6.748, 10.407], [8.651, 0.255, 12.406], [5.082, 2.141, 10.033], [0.05, 9.358, 9.191], [5.33, 3.736, 9.835], [3.417, 10.496, 12.883], [6.042, 10.354, 12.323], [2.057, 7.788, 12.488], [6.69, 4.342, 7.101], [7.545, 0.778, 5.476], [4.416, 7.71, 6.206], [2.776, 3.269, 6.48], [7.28, 0.608, 11.604], [5.593, 3.934, 8.243], [2.401, 5.958, 5.922], [9.656, 5.201, 7.752], [9.346, 6.672, 7.141], [7.23, 2.204, 11.857], [8.824, 0.057, 6.205], [3.977, 4.216, 12.365], [0.696, 7.855, 11.657], [0.856, 8.289, 10.089], [1.202, 10.078, 6.298], [2.55, 5.073, 8.378], [4.798, 6.534, 8.522], [0.007, 6.373, 11.655], [4.138, 4.369, 10.703], [6.364, 1.635, 6.234], [6.676, 4.339, 10.482], [6.475, 1.238, 7.816], [7.848, 3.323, 10.878], [3.366, 1.736, 6.587], [7.773, 1.135, 8.799], [0.888, 9.844, 7.888], [3.4, 7.104, 11.943], [8.456, 7.984, 7.466], [6.737, 3.186, 5.989], [3.615, 5.76, 12.777], [7.359, 0.171, 10.038], [1.851, 8.677, 5.704], [4.629, 3.261, 20.36], [4.652, 2.114, 24.098], [6.153, 7.213, 20.399], [8.232, 3.081, 20.369], [4.818, 8.692, 17.074], [2.9, 0.965, 24.522], [3.221, 4.698, 16.649], [8.23, 9.682, 18.997], [2.898, 10.031, 22.994], [6.404, 10.03, 22.993], [10.384, 0.138, 17.078], [4.651, 3.366, 22.516], [7.364, 2.318, 15.717], [6.403, 8.657, 24.463], [9.901, 8.656, 24.474], [8.162, 8.618, 22.511], [6.252, 10.206, 17.289], [2.899, 6.218, 24.523], [4.538, 9.508, 19.006], [4.651, 0.642, 22.707], [9.899, 4.776, 22.999], [8.151, 5.894, 22.703], [6.402, 0.965, 24.521], [2.898, 9.737, 20.924], [9.866, 5.902, 18.941], [4.651, 7.364, 24.094], [1.402, 9.0, 17.05], [1.143, 8.618, 22.511], [8.153, 3.368, 22.514], [9.934, 9.745, 20.87], [6.394, 9.758, 20.848], [2.836, 7.19, 20.016], [1.15, 0.645, 22.705], [2.898, 4.777, 23.001], [4.65, 5.892, 22.708], [1.229, 3.335, 20.344], [6.425, 2.034, 20.597], [6.402, 3.406, 24.469], [2.888, 2.025, 20.594], [8.153, 0.645, 22.702], [4.51, 4.983, 19.157], [8.094, 6.917, 18.974], [1.15, 3.367, 22.518], [2.897, 8.657, 24.462], [6.401, 6.216, 24.521], [8.153, 2.112, 24.096], [6.401, 4.778, 22.998], [6.501, 5.609, 18.906], [4.652, 8.617, 22.511], [9.123, 5.844, 16.891], [0.564, 7.509, 18.319], [8.055, 8.304, 20.404], [9.932, 7.198, 20.617], [8.178, 1.68, 18.775], [10.042, 1.999, 20.47], [8.152, 7.364, 24.094], [6.365, 4.184, 17.499], [9.897, 3.404, 24.472], [9.824, 0.443, 19.146], [3.016, 0.557, 19.199], [1.148, 7.365, 24.095], [2.873, 4.443, 20.983], [9.898, 6.212, 24.523], [9.901, 10.026, 22.996], [9.901, 0.961, 24.523], [1.148, 5.893, 22.707], [4.501, 8.258, 20.528], [1.209, 4.848, 18.895], [3.028, 7.634, 17.324], [1.088, 8.316, 20.357], [2.901, 3.407, 24.474], [1.15, 2.111, 24.1], [2.072, 1.774, 15.165], [3.215, 0.108, 14.896], [1.242, 9.852, 19.049], [7.252, 5.12, 15.153], [7.758, 6.958, 15.772], [5.174, 3.772, 13.267], [2.977, 10.344, 17.161], [2.884, 5.791, 18.217], [4.688, 1.726, 18.835], [4.967, 3.659, 15.578], [4.787, 1.352, 15.129], [10.071, 3.332, 16.464], [4.75, 9.189, 15.192], [6.458, 0.548, 19.119], [6.493, 4.511, 20.772], [1.395, 1.953, 18.556], [9.95, 4.524, 20.845], [6.772, 0.347, 15.118], [5.91, 7.036, 17.362], [8.409, 4.365, 18.832], [0.812, 1.89, 16.603], [1.681, 9.294, 15.159], [8.187, 3.934, 16.565]]}, "structure_after_r2SCAN": {"cell_angstrom": [10.5, 10.5, 30.0], "elements": "O Si Si O O Si Si O O Si O O Si O O O O O Si O O O O O O O O O Si O O Si O O O Si Si O O O Si O O O Si O O Si O O Si Si Si O Si O O O O Si O O Si Si Si O Si Si O O O O Hf Hf O Hf Hf O O O Hf Hf O O O O O O O O O O Hf O O O Hf Hf Hf O O O O O O Hf O Hf O O O O O O O O O Hf Hf Hf O O O Hf O O O Hf O O Hf Hf Hf O O Hf O O Hf O O Hf O Hf O Sn O O Sn O O Sn O La O O O Sn O O O La O O Sn O Sn", "tags": "10001011111010010011000010101010111011110000100001011100011010100010011012111211221212221212222112122111222112121122222121111112121121222211112211111111111111111111111", "positions_angstrom": [[10.246, 0.095, 10.212], [2.773, 7.508, 6.358], [5.548, 6.995, 7.162], [3.584, 1.217, 8.103], [2.497, 1.7, 10.411], [3.217, 6.475, 8.868], [10.348, 4.935, 10.861], [2.758, 3.145, 12.637], [4.263, 10.228, 10.32], [4.655, 9.737, 11.83], [8.306, 2.493, 9.522], [2.497, 7.604, 7.957], [1.715, 2.485, 11.592], [8.548, 8.969, 6.2], [0.393, 4.509, 6.936], [10.542, 9.09, 12.378], [6.854, 7.806, 7.674], [10.115, 5.268, 9.299], [3.849, 1.178, 9.695], [4.7, 8.109, 11.883], [9.142, 8.653, 8.77], [6.147, 5.694, 6.4], [2.276, 0.732, 5.97], [8.913, 0.657, 7.737], [0.97, 3.782, 10.96], [10.33, 0.14, 5.593], [0.667, 1.384, 12.265], [8.212, 4.478, 7.644], [10.26, 0.097, 11.838], [4.796, 1.503, 5.82], [9.044, 4.215, 11.503], [2.027, 4.667, 6.89], [3.013, 6.685, 10.417], [8.724, 0.22, 12.426], [5.135, 2.116, 10.037], [0.05, 9.358, 9.191], [5.349, 3.717, 9.833], [3.643, 10.352, 12.888], [6.179, 10.244, 12.28], [2.147, 7.814, 12.464], [6.69, 4.342, 7.101], [7.545, 0.778, 5.476], [4.416, 7.71, 6.206], [2.776, 3.269, 6.48], [7.366, 0.578, 11.582], [5.593, 3.934, 8.243], [2.401, 5.958, 5.922], [9.656, 5.201, 7.752], [9.346, 6.672, 7.141], [7.304, 2.166, 11.872], [8.824, 0.057, 6.205], [3.994, 4.2, 12.379], [0.777, 7.831, 11.634], [0.877, 8.29, 10.078], [1.202, 10.078, 6.298], [2.55, 5.073, 8.378], [4.798, 6.534, 8.522], [0.111, 6.338, 11.658], [4.159, 4.326, 10.726], [6.364, 1.635, 6.234], [6.692, 4.309, 10.502], [6.475, 1.238, 7.816], [7.882, 3.317, 10.88], [3.366, 1.736, 6.587], [7.773, 1.135, 8.799], [0.888, 9.844, 7.888], [3.459, 7.066, 11.92], [8.456, 7.984, 7.466], [6.737, 3.186, 5.989], [3.66, 5.743, 12.794], [7.422, 0.144, 10.03], [1.851, 8.677, 5.704], [5.426, 2.575, 20.549], [5.504, 1.396, 24.258], [6.984, 6.542, 20.536], [9.104, 2.363, 20.545], [5.499, 8.486, 17.058], [3.753, 0.248, 24.683], [4.083, 4.307, 16.753], [8.984, 9.034, 19.102], [3.751, 9.313, 23.155], [7.256, 9.312, 23.154], [11.208, -0.464, 17.278], [5.503, 2.649, 22.677], [8.014, 2.004, 15.767], [7.256, 7.939, 24.624], [10.754, 7.938, 24.635], [9.014, 7.901, 22.672], [7.015, 9.89, 17.249], [3.751, 5.5, 24.684], [5.471, 9.023, 19.131], [5.504, -0.076, 22.868], [10.751, 4.058, 23.16], [9.003, 5.177, 22.864], [7.254, 0.247, 24.682], [3.754, 9.048, 21.056], [10.726, 5.221, 19.11], [5.503, 6.646, 24.255], [2.242, 8.394, 17.204], [1.995, 7.9, 22.672], [9.006, 2.651, 22.675], [10.726, 9.017, 20.977], [7.23, 9.052, 21.002], [3.759, 6.581, 20.11], [2.002, -0.072, 22.866], [3.75, 4.06, 23.162], [5.502, 5.174, 22.869], [2.091, 2.703, 20.508], [7.279, 1.346, 20.727], [7.255, 2.688, 24.63], [3.714, 1.341, 20.834], [9.005, -0.073, 22.863], [5.414, 4.29, 19.252], [8.895, 6.286, 19.031], [2.002, 2.649, 22.679], [3.749, 7.94, 24.623], [7.253, 5.499, 24.682], [9.005, 1.394, 24.257], [7.253, 4.061, 23.159], [7.345, 4.93, 19.328], [5.504, 7.899, 22.672], [10.016, 5.25, 17.015], [1.453, 6.834, 18.481], [8.914, 7.674, 20.548], [10.762, 6.504, 20.724], [9.02, 1.031, 18.913], [10.904, 1.3, 20.596], [9.005, 6.646, 24.255], [7.358, 4.318, 17.355], [10.749, 2.686, 24.633], [10.621, -0.241, 19.302], [3.836, -0.04, 19.399], [2.0, 6.648, 24.256], [3.736, 3.789, 21.1], [10.75, 5.495, 24.684], [10.754, 9.308, 23.157], [10.753, 0.243, 24.684], [2.001, 5.175, 22.868], [5.394, 7.733, 20.665], [2.076, 4.244, 19.047], [3.925, 7.168, 17.471], [1.945, 7.657, 20.513], [3.753, 2.689, 24.634], [2.002, 1.394, 24.261], [2.645, 1.336, 15.253], [3.824, -0.231, 14.863], [2.076, 9.213, 19.214], [8.218, 4.781, 14.972], [8.252, 6.013, 16.469], [5.235, 3.751, 13.246], [3.756, 9.869, 17.315], [3.745, 5.266, 18.4], [5.488, 1.157, 19.014], [5.686, 3.423, 15.436], [5.375, 1.109, 15.053], [10.89, 2.719, 16.861], [5.427, 8.95, 15.154], [7.266, -0.072, 19.208], [7.353, 3.798, 20.983], [2.322, 1.382, 18.736], [10.781, 3.827, 20.942], [7.312, 0.069, 14.987], [6.8, 6.992, 17.284], [9.128, 3.696, 18.986], [1.632, 1.273, 16.85], [2.484, 8.803, 15.333], [9.086, 3.357, 16.67]]}, "run_times": ["melt and quench of 2 cells with the learned potential PET-MAD, 64 runs (167 atoms): 2,199 to 6,487 s each on 4 vCPUs (AMD EPYC, Intel Xeon).", "r²SCAN relaxation, 127 runs (167 atoms): 126 to 1,233 s each on 16 vCPUs (AMD EPYC, Intel Xeon).", "HSE06 single point, 4 runs (167 atoms): 661 to 1,401 s each on 16 vCPUs (AMD EPYC, Intel Xeon)."]}